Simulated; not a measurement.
{"formula": "Li2CaGeO4", "space_group": "I-42m", "property": "refractive index and optical absorption", "method": {"name": "r²SCAN by independent particles, moved to HSE06's gap, without excitons, local fields, phonons or spin–orbit coupling", "program": "dft", "known_error": "In our tests on 54 crystals with direct gaps over 1.2 eV, it missed the refractive index measured below the gap by 3% on average, while Abbe numbers were about a quarter too high, and absorption near the edge was often only half the measured."}, "notes": ["The onsets share the error of HSE06's gap. In our tests on 19 crystals other than halides to which it gave over 6 eV, HSE06 missed the measured gap, mostly an edge of absorption, by 0.65 eV on average, and was usually too narrow.", "The remaining notes are on the crystal's structure and ground state.", "The gap in r²SCAN is typically 20 to 30% too narrow, by our tests."], "values": {"refractive_index_at_long_wavelengths": 1.74, "electronic_permittivity": 3.02, "refractive_index_at_589_nm": 1.76, "refractive_index_at_589_nm_by_polarisation": {"across c": 1.75, "along c": 1.77}, "birefringence_at_long_wavelengths": 0.012, "birefringence_at_589_nm": 0.014, "abbe_number": 53, "onset_of_direct_absorption_at_1_per_μm_eV": 6.26, "onset_above_band_gap_eV": 0.08, "onset_of_direct_absorption_at_10_per_μm_eV": 6.71, "direct_absorption_at_589_nm_per_μm": 0, "efficiency_of_an_ideal_solar_cell_0.5_μm_thick_by_direct_absorption_percent": 0.0}, "structure": {"cell": {"a": 5.124, "c": 6.583}, "sites": [["Li", "4d", 0, 0.5, 0.25], ["Ca", "2a", 0, 0, 0], ["Ge", "2b", 0, 0, 0.5], ["O", "8i", 0.2019, 0.2019, 0.3508]], "relaxed_in": "r²SCAN", "starting_structure": "a measured one from the Crystallography Open Database"}, "ground_state": {"method": "r²SCAN", "program": "dft", "energy_above_hull_meV_per_atom": 0, "magnetic_order": "none"}, "notes_on_the_results": {"notes": ["Every transition is moved up by 1.02 eV, which makes the least direct gap 6.23 eV, as in HSE06. The band gap in HSE06 is 6.18 eV, and without phonons nothing is absorbed between the two.", "The transition across r²SCAN's least direct gap, at Γ, is allowed: its Kane energy 2|p|²/m is 3.49 eV, as a mean over polarisations (0.00 across c and 10 along c).", "Some polarisation reaches 1 per μm at 6.23 eV, and at 6.41 eV all of them do, a spread of 0.19 eV. By axis, it is first reached at 6.41 eV across c and 6.23 eV along c.", "Up to 13 eV, the mean ε₂, smoothed, has peaks of 4.7 at 9.6 eV and 3.3 at 11.5 eV."]}, "run_times": {"this_property": ["HSE06 single point with band energies (8 atoms, 75 k-points, bands at 4 k-points): 9 s on 16 vCPUs (AMD EPYC).", "r²SCAN single point with independent-particle optics, 2 runs (8 atoms, 192 k-points): 7 s (1 k-point for the optics, 20 empty bands) and 67 s (27 empty bands) on 4 vCPUs (AMD EPYC).", "Together these used 7.3 vCPU-minutes."]}}